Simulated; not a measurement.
{"formula": "Cs2AgCrCl6", "space_group": "P-3m1", "property": "refractive index and optical absorption", "method": {"name": "r²SCAN+U+rVV10 by independent particles, moved to HSE06's gap, without excitons, local fields, phonons or spin–orbit coupling", "program": "dft", "known_error": "We have no test on magnets, and in our tests on 54 other crystals with direct gaps over 1.2 eV, it missed the refractive index measured below the gap by 3% on average."}, "notes": ["In a magnet one shift for all transitions is crude, and those within an ion's own shell, which colour many such crystals, are missing.", "The onsets share the error of HSE06's gap. In our tests on 44 magnetic insulators of 3d metals, HSE06 missed the measured gap, mostly an edge of absorption, by 0.7 eV on average, and was usually too wide.", "The remaining notes are on the crystal's structure and ground state.", "In our tests on five chlorides and bromides, the gap in r²SCAN with a U was up to 1.5 eV too narrow.", "r²SCAN+U+rVV10 can choose the wrong magnetic order, or give one to a crystal that really has none."], "caution": "Some of these results are doubtful; see the notes after them.", "values": {"refractive_index_at_long_wavelengths": 1.81, "electronic_permittivity": 3.28, "refractive_index_at_589_nm": 1.85, "refractive_index_at_589_nm_by_polarisation": {"across c": 1.84, "along c": 1.88}, "birefringence_at_long_wavelengths": 0.031, "birefringence_at_589_nm": 0.039, "abbe_number": 24, "onset_of_direct_absorption_at_1_per_μm_eV": 3.18, "onset_above_band_gap_eV": 0.07, "onset_of_direct_absorption_at_10_per_μm_eV": 4.5, "direct_absorption_at_589_nm_per_μm": 0, "efficiency_of_an_ideal_solar_cell_0.5_μm_thick_by_direct_absorption_percent": 1.9}, "structure": {"cell": {"a": 7.096, "c": 6.349}, "sites": [["Cs", "2d", "1/3", "2/3", 0.24], ["Ag", "1a", 0, 0, 0], ["Cr", "1b", 0, 0, 0.5], ["Cl", "6i", 0.1604, 0.8396, 0.7108]], "relaxed_in": "r²SCAN+U+rVV10 (U = 1 eV on Cr)", "starting_structure": "a calculated one, made by putting other elements into a structure from the Materials Project or the Crystallography Open Database and relaxing it with the learned potential PET-OMat"}, "ground_state": {"method": "r²SCAN+U+rVV10", "program": "dft", "energy_above_hull_meV_per_atom": 15, "magnetic_order": "antiferromagnetic"}, "notes_on_the_results": {"notes": ["Every transition is moved up by 1.21 eV, which makes the least direct gap 3.11 eV, as in HSE06. That is also its band gap, to within 0.02 eV.", "The transition across r²SCAN+U+rVV10's least direct gap is forbidden or nearly so: its Kane energy 2|p|²/m is under 0.01 eV. No transition at that point up to 3.0 eV higher has a mean Kane energy of 1 eV.", "The polarisations' onsets lie close together: their spread, from where one reaches 1 per μm to where all do, is 0.08 eV.", "Up to 10 eV, the mean ε₂, smoothed by 0.1 eV, has 5 peaks, of which the lowest in energy and the most prominent are 0.45 at 3.4 eV, 1.9 at 4.7 eV, 3.0 at 6.6 eV and 3.1 at 8.0 eV.", "Sunlight (AM1.5G) offers 1.3 mA/cm² above the band gap of 3.10 eV, of which a film 500 nm thick on a mirror, with no reflection at its front, absorbs 0.8. With only the radiative loss of a perfect absorber with that gap, a film's efficiency would be 1.9%.", "The order of its spins splits polarisations that the given structure makes alike, so the spread of the onsets is unsure, and the birefringence may owe something to that order.", "The remaining notes are on the crystal's structure and ground state.", "The crystal lies 15 meV per atom above another structure of this formula, one from our own calculations in space group R-3m."]}, "run_times": {"this_property": ["HSE06 single point with band energies (20 atoms, 18 k-points, bands at 5 k-points, spin-polarised): 1.8 min on 16 vCPUs (Intel Xeon).", "r²SCAN+U+rVV10 single point with independent-particle optics (20 atoms, 108 k-points, 202 bands, k·p interpolation between the k-points, spin-polarised): 3.0 min on 16 vCPUs (Intel Xeon).", "r²SCAN+U+rVV10 single point with independent-particle optics (20 atoms, 108 k-points, 1 k-point for the optics, 47 empty bands, spin-polarised): 67 s on 16 vCPUs (Intel Xeon).", "Together these used 96 vCPU-minutes."]}}